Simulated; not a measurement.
{"formula": "CuSnF6", "space_group": "P-1", "property": "lattice thermal conductivity", "of": {"temperature_K": 300}, "method": {"name": "the phonons' Boltzmann equation with three-phonon, four-phonon and isotope scattering but none by spins, and wave-like tunnelling between branches, on forces from r²SCAN", "program": "The DFT code, phono3py 4.13 and FourPhonon 1.3, with our own scripts for the force constants", "known_error": "In our test of r²SCAN near 300 K on 44 crystals that are bonded in three dimensions, it lay typically 13% above single crystals' measured values and 50% above polycrystals', and one in ten was off by a factor of 2. None of those was a metal or a magnet, or held hydrogen."}, "notes": ["The conductivity is a mean over directions, for the perfect lattice as it is at 0 K, whether or not that survives to this temperature.", "The force constants were fitted to the forces in 86 randomly displaced supercells, with Born charges found by perturbation theory with PBEsol+U, on the crystal as relaxed in that, with a U of 7 eV on Cu.", "The forces are those of the antiferromagnetic state that was calculated, at 0 K. Heat that the spins carry is left out, and so is their scattering of phonons. That scattering would lower the lattice's part, above all where the spins are disordered. In our test at 300 K, MnF₂, MnO and MnTe, and NiO and Fe₂O₃ with a U, came out at 0.7 to 1.4 times their measured conductivities, but Cr₂O₃ at 3.4 times.", "The strongest bonds set the cubic forces' share, which says little of a loosely held atom.", "The carriers' medians are weighted by the heat that each mode carries, and that of the free path needn't be the product of the other two. These medians follow whichever modes still carry the heat, so more scattering can raise them.", "Branches are counted from the lowest at each wavevector.", "The phonons' mesh has 1,331 wavevectors, and a listed mode's share of the heat is that of all its equivalent wavevectors together. The modes nearest Γ also stand for the longer waves that the mesh misses, so their shares, and those of the lowest frequencies, depend on the mesh.", "Tunnelling between branches is in the conductivity, and is left out of the shares of the heat and of the medians.", "The grains' walls are taken to scatter every phonon. The values by axis within one grain have the bulk crystal's tunnelling.", "An element's sites are numbered in the order in which the structure lists them.", "The heat capacity and the diffusivity too are the vibrations' alone.", "Wavevectors q are in the reciprocal axes of the conventional cell.", "The values leave out spin–orbit coupling.", "The remaining notes are on the crystal's structure and ground state.", "r²SCAN can choose the wrong magnetic order, or give one to a crystal that really has none."], "caution": "The crystal's structure or ground state is in some doubt; see the notes after the results.", "structure": {"cell": {"a": 5.024, "b": 5.081, "c": 5.405, "alpha": 63.18, "beta": 89.67, "gamma": 62.09}, "sites": [["Cu", "1a", 0, 0, 0], ["Sn", "1f", 0.5, 0, 0.5], ["F", "2i", 0.1216, 0.1245, 0.2482], ["F", "2i", 0.2431, 0.1372, 0.7515], ["F", "2i", 0.4059, 0.4702, 0.2645]], "relaxed_in": "r²SCAN", "starting_structure": "a calculated one from the Materials Project"}, "values": {"conductivity_W_per_m_K": 3.9, "conductivity_by_axis_W_per_m_K": {"a": 4.0, "b": 3.2, "c": 4.9}, "principal_conductivities_W_per_m_K": [2.6, 4.0, 5.0], "isotopically_pure_conductivity_W_per_m_K": 3.9, "conductivity_in_100_nm_grains_W_per_m_K": 3.3, "conductivity_by_axis_within_one_100_nm_grain_W_per_m_K": {"a": 3.4, "b": 2.8, "c": 4.1}, "frequency_below_which_heat_is_carried_in_100_nm_grains_cm-1": {"50%": 64, "90%": 224}, "percent_of_heat_by_the_lowest_three_branches_in_100_nm_grains": 77, "lattice_thermal_diffusivity_mm2_per_s": 1.5, "isochoric_heat_capacity_MJ_per_m3_K": 2.64, "heat_carriers": {"median_free_path_nm": 12, "median_speed_km_per_s": 2.4, "median_lifetime_ps": 4.4, "percent_of_heat_capacity_that_carries_half_the_heat": 2.6}, "frequency_below_which_heat_is_carried_cm-1": {"50%": 58, "90%": 199}, "percent_of_heat_by_frequency_cm-1": {"0 to 50": 41, "50 to 100": 38, "100 to 150": 6, "150 to 200": 4, "200 to 250": 3, "250 to 300": 1, "300 to 350": 1, "350 to 400": 1, "over 400": 5}, "percent_of_heat_by_branch": {"1": 31, "2": 28, "3": 21, "4": 2, "5": 1, "6": 1, "7 to 24": 14}, "modes_that_carry_the_most_heat": [{"branch": 3, "at": "q = (0, 0, 1/11)", "equivalent_wavevectors": 2, "frequency_cm-1": 29, "speed_km_per_s": 4.7, "lifetime_ps": 27, "percent_of_heat": 1.8}, {"branch": 3, "at": "q = (0, 1/11, 1/11)", "equivalent_wavevectors": 2, "frequency_cm-1": 25, "speed_km_per_s": 4.6, "lifetime_ps": 24, "percent_of_heat": 1.6}, {"branch": 3, "at": "q = (1/11, 0, 0)", "equivalent_wavevectors": 2, "frequency_cm-1": 22, "speed_km_per_s": 4.2, "lifetime_ps": 23, "percent_of_heat": 1.2}, {"branch": 3, "at": "q = (1/11, 1/11, 0)", "equivalent_wavevectors": 2, "frequency_cm-1": 23, "speed_km_per_s": 3.4, "lifetime_ps": 23, "percent_of_heat": 0.8}, {"branch": 2, "at": "q = (1/11, 1/11, 1/11)", "equivalent_wavevectors": 2, "frequency_cm-1": 17, "speed_km_per_s": 2.3, "lifetime_ps": 53, "percent_of_heat": 0.8}, {"branch": 2, "at": "q = (1/11, 0, 0)", "equivalent_wavevectors": 2, "frequency_cm-1": 20, "speed_km_per_s": 3.3, "lifetime_ps": 22, "percent_of_heat": 0.7}, {"branch": 1, "at": "q = (1/11, 1/11, 0)", "equivalent_wavevectors": 2, "frequency_cm-1": 16, "speed_km_per_s": 3.1, "lifetime_ps": 23, "percent_of_heat": 0.7}, {"branch": 1, "at": "q = (0, 1/11, 0)", "equivalent_wavevectors": 2, "frequency_cm-1": 11, "speed_km_per_s": 1.7, "lifetime_ps": 80, "percent_of_heat": 0.7}], "heat_capacity_weighted_anharmonic_linewidth_percent_of_frequency": 3.8, "cubic_forces_at_classical_thermal_displacements_percent_of_harmonic": 20, "four_phonon_percent_of_heat_carrying_phonons_scattering": 12, "tunnelling_percent_of_conductivity": 9}, "ground_state": {"method": "r²SCAN", "program": "dft", "energy_above_hull_meV_per_atom": 0, "magnetic_order": "antiferromagnetic", "kind_of_order_is_decided_in_this_method": false}, "notes_on_the_results": {"notes": ["The direction of the lowest principal value lies 8° from the normal to a and c.", "The conductivity would be 13% higher without four-phonon scattering, and 1% lower in the relaxation-time approximation.", "Our own correction for the longest sound waves, which phono3py's mesh samples poorly, gives 7% of the conductivity.", "Tunnelling isn't calculated again for the mean values without four-phonon scattering, with one isotope of each element and in grains, but is held at 0.36 W/(m K).", "By the fitted force constants, the lowest optical mode at Γ is 107 cm⁻¹, with 100% of its kinetic energy on F (40% on F2 and 38% on F1); and the lowest mode of the waves that double the cell, at q = (0, 1/2, 0), is 46 cm⁻¹, moving the atoms mostly along c, with 45% of its kinetic energy on Sn, 30% on F (15% on F2 and 14% on F1) and 25% on Cu.", "A separate calculation of its harmonic spectrum, by frozen waves, found no imaginary mode at its own wavevectors.", "The remaining notes are on the crystal's structure and ground state.", "The crystal's relaxation began in space group R-3 with 8 atoms in the primitive cell, and didn't keep that symmetry.", "The magnetic order is undecided, since the lowest states are too close to rank with confidence.", "Without a U, the gap in r²SCAN of a compound with moments on an open d shell can be several times too narrow."]}, "run_times": {"this_property": ["Drawing of randomly displaced supercells: 2 s on 4 vCPUs (Intel Xeon).", "r²SCAN single point, 90 runs (spin-polarised): from 17 s (64 atoms, 2×2×2 k-mesh) to 98 s (80 atoms, 18 k-points) on 16 vCPUs, summing to 61 min.", "PBEsol+U single point, 4 runs (16 atoms, spin-polarised): from 6 s (24 k-points, light settings) to 23 s (48 k-points) on 4 vCPUs (AMD EPYC), summing to 66 s.", "PBEsol+U single point (16 atoms, 192 k-points, spin-polarised): 22 s on 16 vCPUs (AMD EPYC).", "PBEsol+U search for the lowest filling of the orbitals, 2 runs (16 atoms, 12 k-points, spin-polarised, light settings): 6 to 34 s each on 4 vCPUs (AMD EPYC).", "PBEsol+U relaxation (16 atoms, 48 k-points, spin-polarised, 7 steps): 13 s on 16 vCPUs (AMD EPYC).", "PBEsol+U single point with band energies, 2 runs (16 atoms, 192 k-points, spin-polarised): 14 s (bands at 44 k-points) and 31 s (bands at 133 k-points) on 16 vCPUs (AMD EPYC).", "PBEsol+U DFPT permittivity and Born charges with their ground state (16 atoms, 48 k-points, spin-polarised): 1.8 min on 16 vCPUs (AMD EPYC).", "phono3py and FourPhonon, phonon Boltzmann transport with three-phonon scattering and randomly sampled four-phonon processes, after a fit of force constants to given forces (8 atoms, 1,331 three-phonon q-points): 9.1 min on 16 vCPUs (AMD EPYC).", "Together these used 20 vCPU-hours."]}}